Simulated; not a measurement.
{"formula": "Fe2O3", "space_group": "R-3c", "property": "the elastic constants, and the bulk, shear and Young's moduli", "method": {"name": "small strains, starting from the crystal as relaxed in optB88-vdW", "program": "VASP 6.6.1", "run_in": "optB88-vdW", "as_run": ["VASP strained the relaxed crystal, in optB88-vdW."], "in_general": "The cell is strained slightly along each independent direction, its atoms are relaxed, and the elastic constants are read from the stresses, in the ground state's own method and magnetic order. The moduli are Hill's means for a dense polycrystal at 0 K. They say how a perfect crystal gives at first, and nothing of when it yields or breaks. Our DFT code, VASP or ABINIT gives the forces and stresses, and our own scripts fit the constants to them. Outside our DFT code they also relax the atoms, and they correct VASP's stress for its cutoff."}, "notes": ["VASP strained the relaxed crystal, in optB88-vdW."], "values": {"bulk_modulus_in_GPa": 175, "shear_modulus_in_GPa": 73, "Young's_modulus_in_GPa": 192}, "structure": {"cell": {"a": 4.99, "c": 13.789}, "sites": [["Fe", "12c", 0, 0, 0.1441], ["O", "18e", 0.3094, 0, 0.25]], "relaxed_in": "optB88-vdW", "starting_structure": "a measured one from the Crystallography Open Database"}, "notes_on_the_results": {"notes": ["Elastic constants in GPa (atoms relaxed under strains of about 1%, x along a and y in the plane of a and b): C₁₁ = 289, C₁₂ = 135, C₁₃ = 116, C₃₃ = 268, C₄₄ = 67.3, C₁₄ = 12.2.", "A polycrystal, by Hill's mean: bulk modulus 175 GPa, shear modulus 73.0 GPa, Young's modulus 192 GPa, Poisson's ratio 0.32."]}, "run_times": {"this_calculation": ["The learned potential PET-OMat, finite-difference Hessian to precondition DFT's relaxation, 5 runs (10 atoms): 9 to 12 s each on 4 vCPUs (AMD EPYC), summing to 53 s.", "VASP, optB88-vdW relaxation in a fixed cell for the elastic constants, 5 runs (10 atoms, 675 k-points, spin-polarised): from 4.4 min (2 steps) to 22 min (4 steps) on 16 vCPUs (AMD EPYC), summing to 82 min.", "Together these used 22 vCPU-hours."]}}